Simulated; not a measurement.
{"formula": "ScNbSi2O8", "space_group": "I-4m2", "property": "large polarons", "method": {"name": "r²SCAN, by Fröhlich's model and Feynman's solution of it, from the band masses, the Born charges and the vibrations at Γ", "program": "dft", "known_error": "In our tests on six simple semiconductors and halides, the electrons' coupling lay within 20% of the value that follows from measurements in five (listed by Devreese, arXiv:cond-mat/0004497) and was half of it in CuCl (whose measured phonon we took from memory), and holes, edges of d or f bands and compounds of Pb, Bi or Po weren't tested."}, "notes": ["Masses are in electron masses, at the polar phonons' energy from each band edge, and α is the Fröhlich coupling. The model leaves out short-range forces, which can trap a carrier whatever its α.", "Here k is in the reciprocal vectors of the cell that is given.", "The remaining notes are on the crystal's structure and ground state.", "In a wide-gap oxide of Ti, V, Nb, Ta, Mo or W, the gap in r²SCAN is typically 0 to 15% below the measured edge of absorption, by our tests."], "structure": {"cell": {"a": 6.491, "c": 5.913}, "sites": [["Sc", "2a", 0, 0, 0], ["Nb", "2c", 0, 0.5, 0.25], ["Si", "2b", 0, 0, 0.5], ["Si", "2d", 0, 0.5, 0.75], ["O", "8i", 0.1924, 0, 0.6754], ["O", "8i", 0.3184, 0, 0.0621]], "relaxed_in": "r²SCAN", "starting_structure": "a calculated one from the Alexandria database"}, "values": {"electron_frohlich_coupling": 3.63, "electron_polaron_binding_meV": 324, "electron_polaron_mass_m_e": null, "hole_frohlich_coupling": 3.53, "hole_polaron_binding_meV": 314, "hole_polaron_mass_m_e": 6.9, "mean_longitudinal_polar_phonon_meV": 85}, "ground_state": {"method": "r²SCAN", "program": "dft", "energy_above_hull_meV_per_atom": 44, "magnetic_order": "none"}, "notes_on_the_results": {"notes": ["ε∞ is 4.33 and ε₀ is 14.4, and 1/ε∞ − 1/ε₀, as a mean over directions, is 0.161. The longitudinal polar modes that screen most lie between 57 and 135 meV.", "Electrons, at the zone-boundary point k = (0.5, 0.5, 0): the conductivity mass is 2.8, and α uses ⟨√m⟩² = 3.0. Summed over the polar modes, α is 3.63, and with a mean phonon of 85 meV the length √(ħ/2mω) is 3.8 Å. The polaron is bound by 324 meV, and its mass is 8.2. With the band's anisotropy, the coupling adds to the polaron's mass, to first order, as α = 4.85 would in a round band. By direction and band, the masses run from about 0.98 to 8.1 or more, so one mass stands for them only roughly. So heavy a carrier, with so short a length, may really be a small polaron, which this model doesn't describe. Many carriers would lie further from the edge than the band was followed, so the conductivity mass and the polaron's mass are rough. The band is no ellipsoid, and by a rough estimate its warping could change the polaron's mass by over a fifth. So the polaron's mass counts as no value.", "Holes, at Γ: the conductivity mass is 2.7, and α uses ⟨√m⟩² = 2.9. Summed over the polar modes, α is 3.53, and with a mean phonon of 85 meV the length √(ħ/2mω) is 3.9 Å. The polaron is bound by 314 meV, and its mass is 6.9. With the band's anisotropy, the coupling adds to the polaron's mass, to first order, as α = 4.21 would in a round band. By direction and band, the masses run from about 1.6 to 6.9 or more, so one mass stands for them only roughly. So heavy a carrier, with so short a length, may really be a small polaron, which this model doesn't describe.", "Each band within 0.12 eV of an edge is calculated out to 0.4 Å⁻¹ from it, and interpolated smoothly between the calculated directions. The conductivity mass is from the carriers' mean squared speed in those bands, by Boltzmann's weights. Their kT is set to two fifths of the phonons' energy, so that a parabolic band's current would be carried at that energy.", "For the coupling and the range of masses, a band is taken as a parabola in each direction, which understates α and the polaron's mass where it flattens further out. Where it doesn't reach the phonons' energy, the parabola is fitted where it comes nearest to that, and is rough. In the coupling, a split-off band counts by its Boltzmann factor at 300 K, or is left out if it's over 0.04 eV away and flat in some direction. A polaron's mass is the conductivity mass times the factor that Feynman's whole solution gives for the ellipsoid that best fits its band."]}, "run_times": {"this_property": ["r²SCAN DFPT Γ-point phonons, permittivity and Born charges with their ground state (12 atoms, 72 k-points, further k-points of its own for the field's response): 23 s on 16 vCPUs (Intel Xeon).", "r²SCAN single point with band energies, 4 runs (12 atoms, 72 k-points): from 9 s (bands at 10 k-points) to 21 s (bands at 49 k-points) on 4 vCPUs (Intel Xeon), summing to 63 s.", "r²SCAN single point with band energies (12 atoms, 72 k-points, bands at 169 k-points): 27 s on 4 vCPUs (Intel Xeon).", "Together these used 12 vCPU-minutes."]}}